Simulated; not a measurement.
{"formula": "GdCo5P3", "space_group": "Pnma", "property": "relaxed structure and formation energy", "method": {"name": "r²SCAN", "program": "dft", "known_error": "On magnetic metals in our tests, it missed measured formation enthalpies by 0.08 eV per atom and volumes by 2% on average. Its competing phases and elements may have used any of our builds. Put on one zero, their energies agreed within 0.13 meV per atom in nine of ten, but about one magnetic run in fifty ended in another state."}, "notes": ["A learned potential took the relaxation's first steps, and DFT finished it. No distortion of lower symmetry was looked for, except any that an order of spins or orbitals brings, so the crystal may be unstable against one.", "The hull is built from a list of measured and predicted phases of these elements, in the same method. Most of those were relaxed by a learned potential and then loosely by DFT, which in a few left the potential's cell as it was.", "In our tests the cohesive energies of 22 transition metals missed by 0.4 eV per atom on average, and a compound carries its elements' errors in proportion.", "The states at the Fermi level are averaged over about 0.1 eV.", "A label such as Co1 counts that element's sites, in the structure's order.", "r²SCAN puts the magnetic metals Cr, Fe and Co too low in energy beside many of their compounds, so one that has been made can seem unstable, most of all where that element is among its competing phases. In our tests, the formation energies of CoSb, Co₂P, Zr₂Co, HfCo₂, FeGe, FeSi and Cr₃Si lay about 0.1 to 0.2 eV per atom above measured ones, but those of Pt's alloys with Cr or Fe (CrPt₃, FePt, FePt₃ and Fe₃Pt) lay about as far below.", "r²SCAN can give a metal moments that are too large, or that the real one lacks, and can choose the wrong order."], "caution": "Some of these results are doubtful; see the notes after them.", "structure": {"cell": {"a": 11.686, "b": 3.664, "c": 10.221}, "sites": [["Gd", "4c", 0.202, 0.25, 0.0823], ["Co", "4c", 0.1755, 0.25, 0.7795], ["Co", "4c", 0.1967, 0.25, 0.3828], ["Co", "4c", 0.4331, 0.25, 0.9675], ["Co", "4c", 0.4884, 0.25, 0.5936], ["Co", "4c", 0.4916, 0.25, 0.2118], ["P", "4c", 0.1123, 0.25, 0.5812], ["P", "4c", 0.3674, 0.25, 0.7725], ["P", "4c", 0.3922, 0.25, 0.3963]], "relaxed_in": "r²SCAN", "before_relaxation": {"source": "a calculated one from the Materials Project", "space_group": "Pnma", "cell": {"a": 11.736, "b": 3.652, "c": 10.304}, "sites": [["Gd", "4c", 0.2027, 0.25, 0.0831], ["Co", "4c", 0.1757, 0.25, 0.7791], ["Co", "4c", 0.1977, 0.25, 0.3822], ["Co", "4c", 0.4323, 0.25, 0.9677], ["Co", "4c", 0.4881, 0.25, 0.5937], ["Co", "4c", 0.4907, 0.25, 0.2157], ["P", "4c", 0.1116, 0.25, 0.5816], ["P", "4c", 0.3699, 0.25, 0.7717], ["P", "4c", 0.3915, 0.25, 0.3973]]}}, "values": {"formation_energy_eV_per_atom": -0.748, "energy_above_hull_meV_per_atom": 0, "cohesive_energy_eV_per_atom": 4.95, "band_gap_eV": 0.0, "states_at_fermi_level_per_eV_per_atom": 0.38, "unenhanced_sommerfeld_coefficient_mJ_per_K2_per_mol_of_atoms": 0.89, "density_g_per_cm3": 8.27, "volume_Å3_per_atom": 12.16, "magnetic_order": "antiferromagnetic", "kind_of_order_is_decided_in_this_method": false, "net_moment_μB_per_formula_unit": 0.0, "dimensions_of_bonding": 3, "is_polar": false, "nearest_neighbours_Å": {"Co–P": 2.13, "Gd–P": 2.79}, "neighbours": {"Gd": "6 P (2 at 2.79, 2 at 2.84 and 2 at 2.86 Å), 11 Co at 2.88 to 3.24 Å and 2 Gd at 3.66 Å [GdP₆ trigonal prism; 2 more P at 3.63 to 3.71 Å]", "Co1 and Co2": "4 P at 2.16 to 2.33 Å, 5 Co at 2.53 to 2.77 Å and 3 Gd at 2.99 to 3.11 Å [CoP₄ tetrahedron, angles 104 to 112°]", "Co3": "4 P (1 at 2.13, 1 at 2.15 and 2 at 2.23 Å), 7 Co at 2.50 to 2.74 Å and 1 Gd at 2.94 Å [CoP₄ tetrahedron, angles 98 to 114°]", "Co4": "4 P at 2.31 Å, 5 Co (1 at 2.54, 2 at 2.66 and 2 at 2.71 Å) and 3 Gd (2 at 2.88 and 1 at 3.08 Å) [CoP₄ tetrahedron, angles 105 to 113°]", "Co5": "5 P (1 at 2.21, 2 at 2.47 and 2 at 2.57 Å), 8 Co at 2.58 to 2.77 Å and 1 Gd at 3.24 Å", "P1": "7 Co (5 at 2.15 to 2.26 and 2 at 2.57 Å) and 2 Gd at 2.84 Å", "P2 and P3": "7 Co at 2.13 to 2.47 Å and 2 Gd at 2.79 to 2.86 Å"}, "lowest_mixture_of_other_formulas": [{"formula": "Gd2Co12P7", "space_group": "P-6", "share_of_atoms": 0.636, "formation_energy_eV_per_atom": -0.71, "structure_is_by_analogy": true}, {"formula": "Gd5Co19P12", "space_group": "P-62m", "share_of_atoms": 0.364, "formation_energy_eV_per_atom": -0.801, "structure_is_by_analogy": true}], "energy_above_that_mixture_meV_per_atom": -5}, "notes_on_the_results": {"notes": ["Through its 6 P, Gd shares faces with 2 Gd, edges with 12 Co, and corners with 18 Co. Through their 4 P, Co1, Co2 and Co4 each share edges with 3 Gd and 5 Co, and corners with 2 Gd and 14 Co (Co–P–Co 103 to 149°). Through its 4 P, Co3 shares edges with 1 Gd and 7 Co, and corners with 6 Gd and 10 Co (Co–P–Co 103 to 138°). Through its 5 P, Co5 shares edges with 2 Gd and 10 Co, and corners with 6 Gd and 10 Co (Co–P–Co 118 to 142°).", "The formation energy is relative to ferromagnetic hcp Gd, ferromagnetic fcc Co (lower in r²SCAN than its usual form) and black P (measured enthalpies usually start from red P or else from white P, which lies higher).", "Learned potentials relaxed some other structures of this formula and put them higher, and DFT didn't calculate them. The nearest is in space group Cmcm, and is estimated to lie about 60 meV per atom higher.", "The relaxed crystal is itself among the listed phases, one from the Materials Project, and the Materials Project or the COD lists a sample in its space group.", "The magnetic order is undecided, since the lowest states are too close to rank with confidence."]}, "run_times": {"relaxation_and_ground_state": ["The learned potential PET-OMat, first guess at the structure, which DFT may not use (36 atoms): 8 s on 4 vCPUs (AMD EPYC).", "r²SCAN single point (36 atoms, 24 k-points, spin-polarised): 1.8 min on 4 vCPUs (Intel Xeon).", "r²SCAN single point, 94 runs (spin-polarised): from 18 s (36 atoms, 84 k-points, light settings) to 4.1 min (36 atoms, 210 k-points) on 16 vCPUs, summing to 1.7 h.", "r²SCAN relaxation, 5 runs (36 atoms, 80 k-points, spin-polarised): from 63 s to 4.5 min (both of those: 5 steps) on 16 vCPUs, summing to 13 min.", "r²SCAN single point (36 atoms, 84 k-points, spin-polarised, light settings): 10 min on 32 vCPUs (Intel Xeon).", "r²SCAN single point with band energies (36 atoms, 216 k-points, bands at 117 k-points, spin-polarised): 5.6 min on 16 vCPUs (Intel Xeon).", "Together these used 39 vCPU-hours."]}}